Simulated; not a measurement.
{"formula": "CaSi2O5", "space_group": "P-1", "property": "refractive index and optical absorption", "method": {"name": "r²SCAN by independent particles, moved to HSE06's gap, without excitons, local fields, phonons or spin–orbit coupling", "program": "dft", "known_error": "In our tests on 54 crystals with direct gaps over 1.2 eV, it missed the refractive index measured below the gap by 3% on average, while Abbe numbers were about a quarter too high, and absorption near the edge was often only half the measured."}, "notes": ["The onsets share the error of HSE06's gap. In our tests on 19 crystals other than halides to which it gave over 6 eV, HSE06 missed the measured gap, mostly an edge of absorption, by 0.65 eV on average, and was usually too narrow.", "Coordinates of k are in the reciprocal axes of the conventional cell.", "The remaining notes are on the crystal's structure and ground state.", "The measured crystal that matches it was made under high pressure, and may be only metastable at normal pressure.", "The gap in r²SCAN is typically 20 to 30% too narrow, by our tests."], "values": {"refractive_index_at_long_wavelengths": 1.71, "electronic_permittivity": 2.93, "refractive_index_at_589_nm": 1.72, "refractive_index_at_589_nm_by_polarisation": {"at 11° from a": 1.71, "at 36° from c": 1.72, "at 53° from b": 1.74}, "birefringence_at_long_wavelengths": 0.034, "birefringence_at_589_nm": 0.035, "abbe_number": 78, "onset_of_direct_absorption_at_1_per_μm_eV": 7.47, "onset_above_band_gap_eV": 0.53, "onset_of_direct_absorption_at_10_per_μm_eV": 8.4, "direct_absorption_at_589_nm_per_μm": 0, "efficiency_of_an_ideal_solar_cell_0.5_μm_thick_by_direct_absorption_percent": 0.0}, "structure": {"cell": {"a": 6.52, "b": 7.243, "c": 7.55, "alpha": 69.52, "beta": 81.63, "gamma": 84.79}, "sites": [["Ca", "2i", 0.113, 0.5291, 0.2135], ["Ca", "2i", 0.3181, 0.9587, 0.3202], ["Si", "1a", 0, 0, 0], ["Si", "1h", 0.5, 0.5, 0.5], ["Si", "2i", 0.158, 0.1841, 0.5785], ["Si", "2i", 0.3, 0.7468, 0.778], ["Si", "2i", 0.3739, 0.3016, 0.93], ["O", "2i", 0.0251, 0.8478, 0.2418], ["O", "2i", 0.0696, 0.199, 0.3869], ["O", "2i", 0.1204, 0.8054, 0.9339], ["O", "2i", 0.2167, 0.4961, 0.9002], ["O", "2i", 0.2496, 0.3998, 0.5386], ["O", "2i", 0.2536, 0.1003, 0.9853], ["O", "2i", 0.3263, 0.9984, 0.6338], ["O", "2i", 0.3846, 0.6893, 0.5809], ["O", "2i", 0.4499, 0.6573, 0.2553], ["O", "2i", 0.4778, 0.2761, 0.1231]], "relaxed_in": "r²SCAN", "starting_structure": "a measured one from the Crystallography Open Database"}, "ground_state": {"method": "r²SCAN", "program": "dft", "energy_above_hull_meV_per_atom": 62, "magnetic_order": "none"}, "notes_on_the_results": {"notes": ["Every transition is moved up by 1.10 eV, which makes the least direct gap 7.18 eV, as in HSE06. The band gap in HSE06 is 6.94 eV, and without phonons nothing is absorbed between the two.", "The transition across r²SCAN's least direct gap, at a point near k = (0.06, 0, 0), is weak: its Kane energy 2|p|²/m is 0.40 eV, as a mean over polarisations. The first transition at that point whose mean Kane energy is 1 eV or more lies 0.59 eV higher.", "Some polarisation reaches 1 per μm at 7.22 eV, and at 7.83 eV all of them do, a spread of 0.61 eV.", "Up to 14 eV, the mean ε₂, smoothed, has a peak of 3.5 at 11.1 eV."]}, "run_times": {"this_property": ["HSE06 single point with band energies (32 atoms, 18 k-points, bands at 2 k-points): 1.9 min on 16 vCPUs (AMD EPYC).", "r²SCAN single point with independent-particle optics, 2 runs (32 atoms, 60 k-points): 10 s (1 k-point for the optics, 77 empty bands) and 7.0 min (104 empty bands) on 16 vCPUs.", "Together these used 2.4 vCPU-hours."]}}